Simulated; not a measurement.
{"formula": "Cs2TeF6", "space_group": "P-3m1", "property": "band gap", "method": {"name": "HSE06, without phonons or spin–orbit coupling, but for the values that name the coupling", "program": "dft"}, "notes": ["HSE06's band edges were sought on its k-mesh, at points where the ground state's bands lie at or near their edges, and where its own levels pointed to a narrower gap. So a place that symmetry doesn't fix is usually taken from those bands, and is only rough.", "The change that spin–orbit coupling makes to the gap is from HSE06 made self-consistent with it.", "Coordinates of k are in the reciprocal axes of the conventional cell."], "caution": "The crystal's structure or ground state is in some doubt; see the notes after the results.", "values": {"band_gap_eV": 5.12, "gap_type": "indirect", "valence_top_at": "K", "conduction_bottom_at": "near k = (0, 0, 0.33)", "least_direct_gap_eV": 5.21, "least_direct_gap_at": "A", "band_gap_with_spin_orbit_eV": 4.94, "least_direct_gap_with_spin_orbit_eV": 5.03}, "structure": {"cell": {"a": 6.477, "c": 4.997}, "sites": [["Cs", "2d", "1/3", "2/3", 0.2983], ["Te", "1a", 0, 0, 0], ["F", "6i", 0.1568, 0.8432, 0.7757]], "relaxed_in": "r²SCAN", "starting_structure": "a calculated one, made by putting other elements into a structure from the Materials Project or the Crystallography Open Database and relaxing it with the learned potential PET-OMat"}, "ground_state": {"method": "r²SCAN", "program": "dft", "energy_above_hull_meV_per_atom": 36, "band_gap_eV": 4.23, "band_gap_with_spin_orbit_eV": 4.06, "magnetic_order": "none"}, "notes_on_the_results": {"notes": ["The remaining notes are on the crystal's structure and ground state.", "The crystal lies 36 meV per atom above another structure of this formula, one from our own calculations in space group P31c."], "on_the_method": {"known_error": "In our tests on ten ionic halides to which it gave 4 to 6 eV, HSE06 was 1.1 to 2.6 eV narrower than the measured band gap."}}, "run_times": {"this_property": ["HSE06 single point with band energies, 2 runs (9 atoms, 36 k-points): 8 s (bands at 1 k-point) and 10 s (bands at 3 k-points) on 16 vCPUs (Intel Xeon).", "HSE06+SOC single point with band energies (9 atoms, 36 k-points, bands at 1 k-point): 82 s on 16 vCPUs (Intel Xeon).", "Together these used 27 vCPU-minutes."]}}